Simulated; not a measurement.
{"material": "amorphous SiO₂/largely crystalline HfO₂ with an oxide layer of 50% Ba and 50% Pa", "family": "dipole layers between amorphous silica and largely crystalline hafnia", "design": {"dopant": "Ba", "codopant": "Pa", "share": 50}, "added_cations_1e14_per_cm2": {"Ba": 3.63, "Pa": 3.63}, "method": "Learned potentials made this structure. NEP89 quenched the two films, and PET-MAD relaxed them, and then, with every mass set to 25 u, melted the middle of the stack at 5000 K, held it at 3200 K for 4.5 ps, cooled it to 1400 K in 9 ps and then to 100 K, and relaxed it. r²SCAN at 500 eV (PAW, Γ point, dipole correction) then relaxed it for up to 12 steps, towards 0.12 eV/Å. Atoms tagged 0 stayed where the potentials put them, and those tagged 2 moved as one body. The undoped stacks' and crystalline oxides' values were calculated beforehand in the DFT code, with the same PAW files. A threshold shift is the vacuum step of a blank, which is the same stack with a layer of HfO₂, less this stack's.", "check_against_measurements": "This method missed its check: for six elements, differences between mean shifts were 0.32 V off, where 0.25 was allowed and predicting no change gives 0.44. That supports a large change's direction, and not its size. The other quantities are unchecked. No measured shift was compared for Ba. No measured shift was compared for Pa.", "limits": "There is no silicon channel, gate metal or fixed charge, and the layer was put at the interface by hand. The potentials have no explicit long-range electrostatics. PET-MAD's energies favour large dipoles more than r²SCAN's do, so it probably exaggerates differences between layers. The slab's free faces can set its gap. The melt's height is fixed by an assumed volume for each oxide, which the added thickness mostly repeats.", "note": "This is one small glass. Its step scatters from glass to glass by 0.6 to 1.2 V, depending on the layer, so only the mean of many is a prediction. A state's shares are as the DFT code divides it among the atoms, and another division would give other shares.", "zero_of_the_shifts": "The blank only adds HfO₂ to HfO₂, which should shift nothing, yet its vacuum step lies 0.26 ± 0.05 V from that of the stack with no layer, for an unknown cause. So the zero of these shifts is unsure by about that much, and those from the blank were mostly more negative than the measured ones.", "threshold_shift_of_all_cells_V": {"mean": -0.665, "standard_error": 0.073, "cells": 128, "mean_from_the_stack_with_no_layer": -0.401}, "r2SCAN": {"vacuum_step_hafnia_less_silica_eV": -1.516, "slab_gap_eV": 2.365, "highest_filled_state_shares": {"O": 0.93, "Si": 0.05, "Hf": 0.0, "Pa": 0.0, "Ba": 0.02}, "lowest_empty_state_shares": {"O": 0.08, "Si": 0.0, "Hf": 0.0, "Pa": 0.91, "Ba": 0.0}, "threshold_shift_V": -0.179, "largest_force_left_eV_per_angstrom": 0.664, "dopants": {"Ba": {"effective_coordination_number": 5.05, "oxygen_bond_angstrom": 2.694, "share_of_its_oxygens_on_Si": 0.55, "share_of_its_oxygens_on_Hf": 0.4}, "Pa": {"effective_coordination_number": 5.36, "oxygen_bond_angstrom": 2.185, "share_of_its_oxygens_on_Si": 0.15, "share_of_its_oxygens_on_Hf": 0.75}}, "Si_O_Si_bridges": 43, "oxygens_on_one_Si": 10, "O_O_bonds": 0}, "structure_from_the_learned_potentials": {"cell_angstrom": [10.5, 10.5, 30.0], "elements": "O O O O O Si Si O O O O O O O Si O O Si O O O Si Si Si Si O O Si O O O Si O Si O O O O O O O Si O O O Si O Si O O Si Si O O Si O Si O O Si Si O O O Si O Si O O Si O Si O O O O Hf Hf O Hf Hf O O O O O O O O Hf O O Hf Hf O Hf O Hf Hf O O O Hf O Hf Hf O Hf O Hf O O O O Hf O Hf Hf O Hf O Hf O Hf O O O O O O O O O O O O O O O Hf Hf Hf O O O Pa Ba Pa O O Ba O O Pa O Ba O O Pa Ba O O O O O O", "tags": "0001000011000001111000010111010011111001001001101011111011010011100111102112122122111112222121222111112112221121221212221112111222121122212121121111111111111111111111", "positions_angstrom": [[8.595, 2.858, 5.318], [7.49, 2.323, 7.628], [4.572, 2.184, 7.912], [5.531, 9.995, 14.732], [8.938, 7.068, 8.569], [7.246, 3.088, 6.219], [4.482, 1.883, 6.323], [7.182, 4.684, 6.501], [6.762, 4.308, 11.235], [4.448, 0.152, 9.603], [0.291, 10.341, 7.982], [3.583, 8.041, 5.866], [9.866, 8.601, 6.276], [5.073, 6.066, 6.43], [10.054, 2.414, 5.92], [9.292, 3.521, 12.085], [3.36, 2.42, 10.388], [4.582, 1.722, 9.482], [5.91, 2.033, 10.342], [5.875, 2.416, 5.639], [7.478, 7.368, 6.468], [3.532, 6.531, 6.47], [8.811, 2.454, 8.55], [4.39, 10.12, 13.55], [6.568, 6.095, 7.004], [8.682, 3.713, 9.507], [1.911, 10.241, 10.384], [5.789, 5.04, 12.246], [2.935, 6.519, 7.991], [3.588, 4.904, 9.874], [10.207, 0.818, 5.582], [3.209, 9.513, 6.454], [5.303, 6.597, 11.881], [3.946, 7.535, 11.737], [2.202, 2.71, 13.966], [4.255, 8.566, 13.001], [9.156, 1.193, 9.493], [2.65, 5.409, 5.656], [6.499, 6.269, 8.626], [3.798, 8.291, 10.358], [4.184, 0.282, 6.078], [2.167, 3.931, 6.197], [1.149, 5.837, 9.877], [8.343, 9.506, 8.095], [10.048, 2.59, 7.53], [7.749, 6.725, 9.603], [4.436, 4.136, 12.3], [9.527, 10.202, 8.992], [8.511, 5.896, 10.753], [0.786, 3.398, 5.494], [3.375, 3.872, 11.109], [2.549, 1.563, 14.987], [9.469, 9.423, 10.464], [2.655, 6.63, 12.03], [1.307, 5.782, 11.522], [2.064, 4.099, 7.832], [3.172, 9.647, 9.646], [2.983, 0.166, 14.18], [1.741, 9.798, 5.858], [8.404, 4.277, 11.027], [8.673, 8.107, 7.3], [3.147, 9.31, 8.056], [0.228, 6.067, 12.604], [4.826, 0.533, 12.316], [8.012, 9.102, 11.209], [3.262, 2.797, 5.792], [2.335, 5.307, 8.902], [7.184, 8.051, 10.315], [7.175, 10.448, 11.202], [6.239, 1.16, 11.704], [8.004, 8.494, 12.738], [0.245, 10.005, 6.392], [3.967, 2.714, 24.615], [7.268, 4.238, 17.326], [8.342, 6.842, 19.301], [1.525, 2.713, 24.676], [1.157, 1.078, 20.524], [2.674, 4.463, 24.25], [9.175, 7.962, 22.662], [5.145, 0.133, 16.741], [0.086, 6.212, 23.152], [9.215, 9.718, 24.612], [6.51, 1.027, 19.677], [2.543, 5.374, 19.992], [9.665, 4.037, 15.964], [2.869, 2.319, 20.205], [4.077, 7.909, 19.136], [9.215, 2.717, 24.614], [6.773, 2.715, 24.669], [2.674, 0.962, 24.249], [6.454, 0.965, 22.851], [9.557, 9.324, 18.545], [7.92, 4.464, 24.243], [4.184, 4.468, 20.54], [1.525, 9.711, 24.675], [0.088, 2.714, 23.146], [9.177, 0.971, 22.658], [3.065, 2.434, 18.096], [4.597, 0.869, 20.462], [10.37, 6.74, 17.174], [4.648, 3.638, 18.645], [8.718, 2.125, 18.854], [2.674, 7.961, 24.252], [9.164, 0.769, 16.72], [4.276, 7.364, 17.089], [5.336, 6.215, 23.142], [6.45, 4.465, 22.852], [7.921, 7.964, 24.244], [7.81, 9.186, 20.279], [6.688, 2.906, 18.868], [3.927, 0.965, 22.664], [3.762, 1.79, 16.131], [6.774, 6.215, 24.667], [3.967, 9.717, 24.621], [1.322, 5.805, 18.465], [3.926, 7.969, 22.665], [2.943, 8.256, 20.65], [7.924, 0.965, 24.241], [1.202, 0.964, 22.86], [0.09, 9.712, 23.145], [1.282, 7.756, 19.518], [9.37, 4.39, 20.562], [3.687, 9.17, 16.688], [5.336, 2.714, 23.143], [4.146, 0.729, 18.481], [6.589, 1.513, 17.142], [0.062, 2.749, 21.014], [1.2, 4.465, 22.864], [1.527, 6.212, 24.682], [3.97, 6.215, 24.618], [0.125, 9.854, 21.046], [6.775, 9.715, 24.67], [5.115, 9.472, 21.018], [2.692, 10.18, 20.58], [9.172, 4.47, 22.659], [3.923, 4.469, 22.662], [9.215, 6.214, 24.623], [5.271, 2.768, 21.048], [1.202, 7.959, 22.863], [7.991, 0.144, 18.4], [5.336, 9.716, 23.146], [9.709, 8.197, 20.234], [5.089, 7.011, 15.282], [6.452, 7.966, 22.853], [6.557, 5.339, 13.644], [6.599, 7.561, 14.065], [0.942, 9.285, 16.884], [8.5, 5.849, 17.267], [1.875, 4.179, 11.682], [6.436, 9.383, 17.791], [1.3, 5.04, 14.602], [10.07, 4.619, 18.674], [1.236, 1.279, 15.911], [10.249, 2.466, 17.252], [6.022, 6.664, 17.98], [0.717, 1.635, 11.682], [7.499, 4.231, 20.11], [5.234, 6.133, 20.97], [6.355, 7.834, 19.694], [7.467, 3.019, 14.787], [6.929, 1.944, 12.856], [1.166, 1.25, 18.551], [1.717, 3.82, 17.53], [7.979, 7.143, 15.537], [2.568, 6.398, 17.02], [10.242, 6.189, 21.009]]}, "structure_after_r2SCAN": {"cell_angstrom": [10.5, 10.5, 30.0], "elements": "O O O O O Si Si O O O O O O O Si O O Si O O O Si Si Si Si O O Si O O O Si O Si O O O O O O O Si O O O Si O Si O O Si Si O O Si O Si O O Si Si O O O Si O Si O O Si O Si O O O O Hf Hf O Hf Hf O O O O O O O O Hf O O Hf Hf O Hf O Hf Hf O O O Hf O Hf Hf O Hf O Hf O O O O Hf O Hf Hf O Hf O Hf O Hf O O O O O O O O O O O O O O O Hf Hf Hf O O O Pa Ba Pa O O Ba O O Pa O Ba O O Pa Ba O O O O O O", "tags": "0001000011000001111000010111010011111001001001101011111011010011100111102112122122111112222121222111112112221121221212221112111222121122212121121111111111111111111111", "positions_angstrom": [[8.595, 2.858, 5.318], [7.49, 2.323, 7.628], [4.572, 2.184, 7.912], [5.364, 9.904, 14.758], [8.938, 7.068, 8.569], [7.246, 3.088, 6.219], [4.482, 1.883, 6.323], [7.182, 4.684, 6.501], [6.86, 4.246, 11.167], [4.515, 0.12, 9.6], [0.291, 10.341, 7.982], [3.583, 8.041, 5.866], [9.866, 8.601, 6.276], [5.073, 6.066, 6.43], [10.054, 2.414, 5.92], [9.446, 3.625, 12.009], [3.373, 2.374, 10.373], [4.626, 1.692, 9.475], [5.944, 1.993, 10.365], [5.875, 2.416, 5.639], [7.478, 7.368, 6.468], [3.532, 6.531, 6.47], [8.811, 2.454, 8.55], [4.344, 10.043, 13.483], [6.568, 6.095, 7.004], [8.76, 3.738, 9.472], [2.053, 10.013, 10.462], [5.874, 4.893, 12.21], [2.935, 6.519, 7.991], [3.601, 4.869, 9.857], [10.207, 0.818, 5.582], [3.209, 9.513, 6.454], [5.408, 6.476, 11.869], [4.102, 7.462, 11.626], [1.926, 2.353, 13.85], [4.447, 8.529, 12.842], [9.139, 1.19, 9.496], [2.65, 5.409, 5.656], [6.499, 6.269, 8.626], [4.037, 8.185, 10.226], [4.184, 0.282, 6.078], [2.167, 3.931, 6.197], [1.176, 5.838, 9.894], [8.343, 9.506, 8.095], [10.048, 2.59, 7.53], [7.74, 6.754, 9.597], [4.509, 4.018, 12.241], [9.527, 10.202, 8.992], [8.52, 5.933, 10.745], [0.786, 3.398, 5.494], [3.391, 3.837, 11.086], [2.226, 1.177, 14.871], [9.465, 9.442, 10.487], [2.772, 6.652, 11.946], [1.41, 5.828, 11.53], [2.064, 4.099, 7.832], [3.306, 9.542, 9.634], [2.839, -0.119, 14.006], [1.741, 9.798, 5.858], [8.493, 4.318, 10.967], [8.673, 8.107, 7.3], [3.147, 9.31, 8.056], [0.295, 6.182, 12.544], [4.856, 0.634, 12.418], [8.017, 9.077, 11.266], [3.262, 2.797, 5.792], [2.335, 5.307, 8.902], [7.184, 8.083, 10.31], [7.194, 10.428, 11.34], [6.301, 1.192, 11.767], [7.961, 8.389, 12.768], [0.245, 10.005, 6.392], [3.609, 2.128, 24.489], [6.784, 3.764, 17.434], [7.939, 6.267, 19.217], [1.168, 2.127, 24.549], [0.784, 0.49, 20.378], [2.317, 3.877, 24.124], [8.817, 7.376, 22.535], [4.757, -0.368, 16.745], [-0.272, 5.626, 23.025], [8.858, 9.132, 24.485], [6.123, 0.442, 19.651], [2.15, 4.92, 19.844], [8.903, 3.446, 15.922], [2.478, 1.785, 20.146], [3.73, 7.389, 18.984], [8.857, 2.131, 24.487], [6.416, 2.129, 24.542], [2.316, 0.377, 24.122], [6.097, 0.379, 22.724], [9.194, 8.759, 18.415], [7.563, 3.878, 24.116], [3.705, 3.901, 20.442], [1.167, 9.125, 24.548], [-0.27, 2.128, 23.019], [8.82, 0.385, 22.531], [2.648, 1.934, 18.014], [4.201, 0.284, 20.372], [10.004, 6.142, 17.045], [4.223, 3.13, 18.57], [8.349, 1.547, 18.767], [2.316, 7.376, 24.125], [8.787, 0.186, 16.641], [3.957, 6.898, 16.934], [4.978, 5.629, 23.015], [6.092, 3.879, 22.725], [7.564, 7.378, 24.117], [7.444, 8.615, 20.146], [6.289, 2.359, 18.945], [3.569, 0.379, 22.537], [3.408, 1.388, 16.062], [6.416, 5.629, 24.54], [3.61, 9.131, 24.494], [0.975, 5.226, 18.201], [3.568, 7.383, 22.538], [2.524, 7.629, 20.474], [7.566, 0.379, 24.114], [0.845, 0.378, 22.733], [-0.268, 9.126, 23.018], [0.896, 7.216, 19.332], [9.066, 3.815, 20.44], [3.311, 8.697, 16.553], [4.979, 2.128, 23.016], [3.713, 0.229, 18.408], [6.192, 1.012, 17.19], [-0.274, 2.17, 20.894], [0.843, 3.879, 22.738], [1.169, 5.626, 24.555], [3.612, 5.629, 24.491], [-0.238, 9.264, 20.918], [6.417, 9.13, 24.543], [4.779, 8.883, 20.886], [2.32, 9.574, 20.459], [8.814, 3.885, 22.532], [3.565, 3.883, 22.535], [8.858, 5.628, 24.496], [4.907, 2.215, 20.9], [0.845, 7.373, 22.736], [7.611, -0.402, 18.361], [4.978, 9.13, 23.019], [9.36, 7.625, 20.075], [4.917, 6.81, 15.145], [6.094, 7.38, 22.726], [6.559, 5.179, 13.637], [6.51, 7.393, 14.05], [0.462, 8.721, 16.616], [8.084, 5.298, 17.206], [1.926, 4.196, 11.702], [6.013, 8.877, 17.757], [0.224, 4.36, 14.067], [9.658, 4.051, 18.508], [0.867, 0.813, 15.708], [9.79, 1.902, 17.085], [5.724, 6.221, 17.826], [0.88, 1.422, 11.5], [7.185, 3.638, 20.137], [4.823, 5.57, 20.826], [5.959, 7.286, 19.63], [6.277, 2.677, 15.033], [7.013, 2.025, 12.869], [0.77, 0.77, 18.41], [1.304, 3.286, 17.362], [7.744, 6.816, 15.558], [2.306, 5.877, 16.879], [9.9, 5.624, 20.887]]}, "run_times": ["melt and quench of 2 cells with the learned potential PET-MAD, 64 runs (166 atoms): 2,533 to 7,048 s each on 4 vCPUs (AMD EPYC, Intel Xeon).", "r²SCAN relaxation, 128 runs (166 atoms): 292 to 1,799 s each on 16 vCPUs (AMD EPYC, Intel Xeon).", "HSE06 single point, 4 runs (166 atoms): 450 to 884 s each on 16 vCPUs (AMD EPYC, Intel Xeon)."]}